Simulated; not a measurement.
{"material": "amorphous Bi₅₄Ti₂₇Zn₁₉ oxide", "family": "optical oxide films and glasses", "design": {"base": "Bi", "second": "Ti", "second_percent": 27, "third": "Zn", "third_percent": 19, "fourth": null, "fourth_percent": 0}, "nominal_atomic_percent": {"Bi": 21.26, "O": 60.63, "Ti": 10.63, "Zn": 7.48}, "method": "One cell of this glass, which learned potentials quenched from the melt and DFT then relaxed. One cell's values scatter about the glass's. Springs kept the hot anions from pairing. So fast a quench leaves more disorder than a real glass has, and the composition may really crystallise or unmix. VASP then calculated the cells in r²SCAN+rVV10 at one k-point, without spin. A cell counts as relaxed if no force is over 0.15 eV/Å. A learned potential proposes how the ions follow a strain or a field, and directions in which it slides are pinned. That can leave one cell's modulus a fifth too high. The moduli are Voigt's averages, an upper bound. Neighbours are counted within 1.32 times the cation's usual distance to its three nearest anions, and their means are over the cations. The mean bond length averages each kind of bond's median. The formation energy is from the elements' crystals and molecules, whose runs had their own cutoff and k-meshes, with no correction. The electrons' responses are plain r²SCAN's. ε∞ and the Born charges are from our DFT code, by perturbation theory on a 3×3×3 mesh, and the ions' part of κ from its r²SCAN+rVV10 forces at one k-point. For the charges and the ions' part, our DFT code first relaxed each cell's atoms and volume again, in r²SCAN+rVV10. ε∞, the other values and any relaxed structure shown are of the cells as VASP had relaxed them. The spectrum is VASP's, of independent electrons on a 2×2×2 mesh, with the empty bands raised by HSE06's shift. Tauc's line is fitted where α is 30,000 to 200,000 per cm, and no gap is given where it ends well below the cells' lowest transitions. The index is at 633 nm, from our DFT code's ε∞, with that spectrum's dispersion.", "check_against_measurements": {"summary": "Against measurements on dense films and bulk glasses of oxides and oxynitrides, this method's mean error, and its root-mean-square error in a change, were: density 1% low and 5% (45 cases); Young's modulus 18% low and 21% (29 cases); index 1% high and 3% (34 cases); dielectric constant κ 3% low and 37% (76 cases); Tauc gap 13% low and 23% (31 cases, and 1 with no value). Over amorphous materials of all sorts, they were 1% high and 2% for 50 bond lengths, and 1% high and 13% for 53 coordination numbers. No formation energy or thermal conductivity was compared. Those cases had ε∞, the Born charges and the forces from VASP, so the index and κ with our DFT code's haven't been compared with measurements.", "properties": {"density": {"bar": "met", "least_change_taken_as_resolved": "12%"}, "Young's modulus": {"bar": "missed, with an error in a change of 21% (23% among films), against a bar of 11% and 64% for predicting no change", "least_change_taken_as_resolved": "26%"}, "refractive index": {"bar": "missed, with an error in a change of 4.1% among films, against a bar of 3.5% and 19% for predicting no change", "least_change_taken_as_resolved": "7%"}, "dielectric constant κ": {"bar": "missed, with an error in a change of 37% (45% among films), against a bar of 15% and 90% for predicting no change", "least_change_taken_as_resolved": "57%"}, "Tauc gap": {"bar": "missed, with an error in a change of 23%, against a bar of 9% and 39% for predicting no change", "least_change_taken_as_resolved": "26%"}, "mean bond length": {"bar": "missed, with an error in a change of 2.7% among films, against a bar of 2% and 22% for predicting no change", "least_change_taken_as_resolved": "4%"}, "mean coordination number": {"bar": "missed, with an error in a change of 13% (15% among films), against a bar of 10% and 69% for predicting no change", "least_change_taken_as_resolved": "17%"}}}, "atoms_in_the_cell": {"Bi": 22, "O": 63, "Ti": 11, "Zn": 8}, "density_g_per_cm3": 7.051, "youngs_modulus_gpa": 65.509, "mean_coordination": 5.0, "mean_bond_length_angstrom": 2.119, "formation_energy_ev_per_atom": -1.974, "static_dielectric_constant": 23.928, "refractive_index": 2.352, "tauc_gap_ev": 3.295, "bulk_modulus_gpa": 58.137, "shear_modulus_gpa": 24.962, "electronic_dielectric_constant": 5.165, "hse06_gap_between_levels_at_gamma_ev": 3.411, "failures": [], "structure_from_the_learned_potential": {"cubic_cell_side_angstrom": 11.658, "positions_angstrom": {"Bi": [[4.326, 4.371, 3.143], [0.992, 2.99, 8.915], [7.331, 10.335, 4.013], [1.934, 7.616, 9.088], [9.694, 0.435, 10.668], [6.619, 9.725, 11.476], [9.008, 7.733, 5.606], [8.159, 3.392, 1.686], [9.946, 5.564, 7.96], [2.768, 7.162, 0.984], [10.963, 10.614, 5.773], [10.343, 0.737, 2.673], [2.086, 1.427, 2.55], [2.856, 0.164, 10.549], [5.819, 5.276, 6.328], [4.603, 3.231, 8.898], [7.948, 2.009, 7.587], [4.679, 9.301, 7.102], [6.924, 6.746, 2.321], [11.057, 5.824, 11.419], [0.552, 4.807, 3.349], [4.984, 1.46, 5.77]], "O": [[7.762, 5.713, 5.634], [0.056, 2.765, 3.869], [6.21, 4.518, 2.017], [8.591, 5.479, 3.0], [7.119, 3.371, 11.325], [10.22, 7.261, 1.214], [6.492, 3.528, 7.402], [0.957, 11.066, 4.411], [5.748, 0.768, 3.985], [3.481, 11.323, 2.384], [9.783, 10.171, 8.613], [9.079, 2.13, 9.386], [2.703, 6.507, 2.967], [8.836, 2.9, 4.113], [3.08, 9.296, 8.505], [9.694, 1.541, 0.823], [6.772, 1.583, 1.49], [10.612, 4.868, 5.028], [6.431, 10.288, 8.041], [9.079, 10.651, 2.798], [0.655, 11.588, 10.371], [2.659, 9.022, 3.631], [6.836, 6.262, 0.049], [5.055, 8.935, 4.231], [2.271, 4.185, 7.636], [9.346, 3.449, 6.737], [0.754, 11.23, 7.146], [10.212, 9.821, 0.172], [0.477, 8.891, 9.892], [7.893, 8.73, 1.193], [4.008, 5.148, 0.687], [0.421, 11.333, 1.826], [7.845, 8.741, 9.938], [8.184, 5.174, 9.003], [7.971, 8.247, 3.856], [4.139, 2.236, 2.26], [5.969, 10.5, 2.191], [4.628, 2.951, 11.129], [7.57, 11.627, 11.011], [5.012, 0.382, 0.118], [5.307, 5.156, 9.767], [1.912, 3.748, 1.879], [8.524, 9.82, 6.124], [0.329, 2.556, 6.656], [2.014, 4.12, 10.569], [11.163, 8.965, 3.143], [11.088, 4.536, 9.367], [5.202, 6.261, 4.155], [2.959, 1.643, 5.172], [3.299, 7.167, 5.984], [2.943, 1.575, 9.05], [7.945, 7.733, 7.484], [5.2, 3.655, 5.062], [0.747, 7.086, 7.486], [1.607, 9.063, 1.2], [1.946, 4.757, 4.894], [2.289, 1.642, 0.331], [10.111, 0.844, 5.475], [9.947, 6.904, 9.969], [4.441, 8.336, 1.451], [4.021, 11.065, 6.263], [9.587, 4.486, 0.205], [6.148, 1.682, 9.309]], "Ti": [[3.737, 7.46, 4.313], [5.691, 4.792, 11.46], [8.877, 4.611, 4.588], [10.656, 2.628, 5.496], [2.908, 3.493, 0.273], [5.3, 0.781, 2.145], [4.286, 9.701, 2.711], [1.049, 9.791, 2.904], [9.707, 8.878, 1.684], [8.042, 9.492, 8.041], [6.287, 1.509, 11.139]], "Zn": [[0.527, 10.121, 0.021], [10.018, 8.814, 10.098], [8.748, 3.824, 10.247], [2.213, 11.553, 5.892], [7.848, 6.744, 10.113], [2.061, 3.133, 5.945], [0.273, 10.513, 8.795], [1.827, 5.863, 6.507]]}}, "structure_relaxed_by_dft": {"cubic_cell_side_angstrom": 11.616, "positions_angstrom": {"Bi": [[4.273, 4.35, 3.129], [0.952, 2.971, 8.925], [7.261, 10.264, 3.995], [1.949, 7.564, 9.048], [9.692, 0.419, 10.654], [6.558, 9.7, 11.37], [9.143, 7.658, 5.427], [8.128, 3.39, 1.671], [9.894, 5.662, 7.971], [2.699, 7.119, 0.961], [10.953, 10.577, 5.83], [10.249, 0.769, 2.718], [2.05, 1.415, 2.592], [2.852, 0.15, 10.529], [5.794, 5.287, 6.289], [4.559, 3.247, 8.851], [7.88, 1.955, 7.578], [4.704, 9.23, 7.066], [6.871, 6.72, 2.299], [11.052, 5.79, 11.385], [0.529, 4.784, 3.337], [5.019, 1.473, 5.728]], "O": [[7.733, 5.776, 5.576], [0.052, 2.729, 3.877], [6.149, 4.493, 1.981], [8.534, 5.409, 3.003], [7.07, 3.363, 11.23], [10.201, 7.276, 1.245], [6.443, 3.52, 7.385], [0.988, 11.027, 4.449], [5.792, 0.754, 3.935], [3.469, 11.286, 2.367], [9.802, 10.166, 8.538], [9.093, 2.119, 9.32], [2.65, 6.477, 2.967], [8.791, 2.839, 4.018], [3.119, 9.269, 8.517], [9.69, 1.584, 0.822], [6.732, 1.566, 1.425], [10.537, 4.821, 5.0], [6.495, 10.19, 7.938], [8.96, 10.665, 2.716], [0.613, 11.561, 10.391], [2.656, 8.999, 3.641], [6.795, 6.231, 0.068], [5.06, 8.875, 4.174], [2.277, 4.174, 7.646], [9.222, 3.419, 6.619], [0.797, 11.264, 7.183], [10.133, 9.819, 0.203], [0.506, 8.852, 9.899], [7.82, 8.665, 1.109], [3.957, 5.108, 0.726], [0.402, 11.301, 1.876], [7.852, 8.711, 9.863], [8.125, 5.184, 8.984], [8.117, 8.236, 3.654], [4.117, 2.231, 2.246], [5.928, 10.445, 2.136], [4.591, 2.938, 11.081], [7.533, 11.592, 10.934], [4.964, 0.375, 0.074], [5.209, 5.198, 9.755], [1.874, 3.712, 1.899], [8.537, 9.699, 6.013], [0.309, 2.584, 6.694], [1.976, 4.131, 10.566], [11.064, 8.98, 3.237], [11.036, 4.542, 9.393], [5.149, 6.236, 4.161], [2.974, 1.653, 5.135], [3.271, 7.171, 5.997], [2.924, 1.58, 9.017], [8.299, 7.64, 7.474], [5.274, 3.635, 5.001], [0.7, 7.08, 7.45], [1.583, 9.029, 1.259], [1.933, 4.733, 4.897], [2.252, 1.627, 0.346], [10.05, 0.838, 5.484], [9.94, 6.896, 9.932], [4.402, 8.285, 1.389], [4.067, 11.014, 6.227], [9.522, 4.507, 0.212], [6.118, 1.665, 9.229]], "Ti": [[3.686, 7.438, 4.306], [5.645, 4.763, 11.426], [8.8, 4.533, 4.599], [10.605, 2.619, 5.519], [2.88, 3.46, 0.29], [5.27, 0.769, 2.115], [4.244, 9.644, 2.659], [1.004, 9.772, 2.952], [9.582, 8.853, 1.727], [8.136, 9.414, 7.958], [6.26, 1.508, 11.068]], "Zn": [[0.496, 10.096, 0.091], [9.994, 8.807, 10.1], [8.735, 3.807, 10.187], [2.256, 11.515, 5.919], [7.836, 6.734, 10.131], [2.058, 3.109, 5.965], [0.332, 10.47, 8.801], [1.798, 5.842, 6.494]]}}, "run_times": ["r²SCAN response to a field in our DFT code, 8 runs (102 to 104 atoms): 33 to 40 s each on one H100.", "r²SCAN+rVV10 relaxation in our DFT code, 4 runs (102 to 104 atoms): 91 to 183 s each on 8 vCPUs (AMD EPYC, Intel Xeon).", "r²SCAN+rVV10 force constants in our DFT code, along moves proposed by the learned potential PET-MAD-S 1.6, 4 runs (102 to 104 atoms): 148 to 554 s each on 8 vCPUs (AMD EPYC)."]}